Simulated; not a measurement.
{"material": "amorphous SiO₂/largely crystalline HfO₂ with an oxide layer of 75% Sn and 25% Ga", "family": "dipole layers between amorphous silica and largely crystalline hafnia", "design": {"dopant": "Sn", "codopant": "Ga", "share": 25}, "added_cations_1e14_per_cm2": {"Ga": 1.81, "Sn": 5.44}, "method": "Learned potentials made this structure. NEP89 quenched the two films, and PET-MAD relaxed them, and then, with every mass set to 25 u, melted the middle of the stack at 5000 K, held it at 3200 K for 4.5 ps, cooled it to 1400 K in 9 ps and then to 100 K, and relaxed it. r²SCAN at 500 eV (PAW, Γ point, dipole correction) then relaxed it for up to 12 steps, towards 0.12 eV/Å. Atoms tagged 0 stayed where the potentials put them, and those tagged 2 moved as one body. The undoped stacks' and crystalline oxides' values were calculated beforehand in the DFT code, with the same PAW files. A threshold shift is the vacuum step of a blank, which is the same stack with a layer of HfO₂, less this stack's.", "check_against_measurements": "This method missed its check: for six elements, differences between mean shifts were 0.32 V off, where 0.25 was allowed and predicting no change gives 0.44. That supports a large change's direction, and not its size. The other quantities are unchecked. No measured shift was compared for Ga. No measured shift was compared for Sn.", "limits": "There is no silicon channel, gate metal or fixed charge, and the layer was put at the interface by hand. The potentials have no explicit long-range electrostatics. PET-MAD's energies favour large dipoles more than r²SCAN's do, so it probably exaggerates differences between layers. The slab's free faces can set its gap. The melt's height is fixed by an assumed volume for each oxide, which the added thickness mostly repeats.", "note": "This is one small glass. Its step scatters from glass to glass by 0.6 to 1.2 V, depending on the layer, so only the mean of many is a prediction. A state's shares are as the DFT code divides it among the atoms, and another division would give other shares.", "zero_of_the_shifts": "The blank only adds HfO₂ to HfO₂, which should shift nothing, yet its vacuum step lies 0.26 ± 0.05 V from that of the stack with no layer, for an unknown cause. So the zero of these shifts is unsure by about that much, and those from the blank were mostly more negative than the measured ones.", "threshold_shift_of_all_cells_V": {"mean": 0.114, "standard_error": 0.069, "cells": 120, "mean_from_the_stack_with_no_layer": 0.375}, "r2SCAN": {"vacuum_step_hafnia_less_silica_eV": -0.458, "slab_gap_eV": 3.239, "highest_filled_state_shares": {"O": 0.95, "Si": 0.01, "Hf": 0.02, "Sn": 0.01, "Ga": 0.01}, "lowest_empty_state_shares": {"O": 0.6, "Si": 0.05, "Hf": 0.09, "Sn": 0.24, "Ga": 0.02}, "threshold_shift_V": -0.956, "largest_force_left_eV_per_angstrom": 0.118, "dopants": {"Ga": {"effective_coordination_number": 3.88, "oxygen_bond_angstrom": 1.839, "share_of_its_oxygens_on_Si": 0.12, "share_of_its_oxygens_on_Hf": 0.62}, "Sn": {"effective_coordination_number": 5.17, "oxygen_bond_angstrom": 2.041, "share_of_its_oxygens_on_Si": 0.32, "share_of_its_oxygens_on_Hf": 0.57}}, "Si_O_Si_bridges": 41, "oxygens_on_one_Si": 13, "O_O_bonds": 0}, "structure_from_the_learned_potentials": {"cell_angstrom": [10.5, 10.5, 29.0], "elements": "O O O O O Si Si O Si Si Si O Si Si O O O Si O Si Si O O Si Si Si O O O O O Si O O O O O O O O Si O O O Si O O O O O O O O Si O O O Si Si O Si Si Si O Si O Si O O O O O Hf O O O Hf O Hf O O O O O O O Hf O O O Hf Hf O O O O Hf O O O O O O Hf Hf O Hf O Hf O O Hf O O Hf Hf O O Hf O Hf O Hf O Hf O Hf O O Hf O Hf O O Hf O O O O O O O Hf Hf Sn O O Sn Sn O Ga Ga O O O O Sn Sn O O Sn O O O O O O", "tags": "10101100000011110010110100110001001100111010000101011100101101001011011021122222121211221221222121211111111222211122211221121112221212122121121111111111111111111111111", "positions_angstrom": [[10.443, 6.483, 12.192], [6.463, 9.793, 5.319], [8.122, 6.455, 14.67], [7.145, 3.904, 5.7], [6.637, 5.204, 12.796], [8.965, 1.495, 8.642], [5.062, 9.721, 6.157], [4.737, 3.018, 6.243], [2.286, 0.317, 6.237], [1.471, 7.931, 7.506], [6.609, 5.971, 8.592], [3.157, 4.156, 7.973], [1.944, 6.554, 14.243], [10.115, 4.939, 12.122], [1.38, 8.338, 9.077], [9.322, 9.484, 13.978], [5.326, 6.929, 8.218], [5.747, 4.28, 6.435], [2.514, 6.099, 12.78], [3.699, 2.698, 7.433], [2.123, 9.11, 10.348], [4.388, 1.805, 11.404], [3.79, 0.089, 5.601], [6.107, 6.068, 11.557], [8.681, 3.822, 6.268], [6.807, 9.943, 8.586], [1.012, 9.48, 11.437], [4.58, 5.736, 11.221], [4.597, 8.189, 6.048], [6.177, 4.528, 7.986], [0.676, 4.201, 8.612], [3.582, 1.557, 10.025], [8.748, 3.639, 7.888], [8.982, 10.395, 5.38], [0.803, 3.857, 12.489], [6.908, 5.804, 10.149], [1.889, 9.407, 6.948], [8.011, 6.479, 7.872], [9.64, 2.294, 9.809], [7.51, 0.951, 8.798], [2.178, 4.144, 9.28], [4.516, 2.015, 8.652], [6.83, 9.938, 12.619], [9.978, 0.842, 7.596], [9.97, 1.032, 5.98], [5.452, 10.163, 7.696], [8.366, 7.775, 5.557], [2.373, 2.688, 9.978], [2.732, 6.909, 7.254], [3.113, 7.92, 10.902], [0.962, 0.732, 5.373], [2.967, 0.012, 9.935], [3.426, 1.303, 13.881], [3.094, 6.343, 11.309], [9.45, 2.54, 5.621], [2.49, 1.681, 7.11], [6.276, 7.607, 11.924], [7.912, 9.303, 5.898], [7.217, 8.856, 11.519], [6.651, 9.296, 10.006], [9.066, 6.73, 6.612], [7.73, 5.042, 13.988], [4.341, 6.862, 6.908], [4.889, 5.607, 6.003], [4.516, 2.151, 13.026], [9.337, 5.275, 5.93], [9.778, 3.859, 9.287], [5.964, 1.734, 13.593], [0.046, 7.358, 6.942], [2.272, 5.434, 10.219], [9.499, 4.704, 10.588], [7.828, 9.237, 7.532], [9.511, 9.458, 22.141], [1.914, 1.399, 17.579], [4.275, 0.602, 17.985], [0.124, 0.708, 21.861], [6.843, 7.708, 23.232], [5.692, 2.458, 23.671], [4.252, 2.456, 22.151], [2.883, 9.45, 23.614], [1.445, 7.068, 18.166], [0.439, 5.958, 23.677], [3.174, 6.233, 15.246], [5.692, 5.961, 23.671], [9.646, 4.369, 18.231], [9.23, 1.551, 17.765], [6.844, 4.209, 23.237], [2.882, 5.953, 23.625], [4.762, 2.656, 16.261], [0.125, 4.206, 21.864], [9.509, 2.458, 22.144], [2.999, 7.865, 19.458], [2.846, 0.706, 21.666], [5.372, 4.206, 21.855], [2.883, 2.448, 23.63], [1.639, 4.332, 18.062], [9.51, 5.958, 22.14], [1.659, 9.484, 19.213], [0.44, 2.455, 23.681], [9.347, 9.169, 19.66], [5.008, 10.391, 15.659], [4.453, 7.858, 18.035], [3.642, 5.997, 20.015], [3.295, 1.329, 15.863], [0.367, 5.549, 17.023], [4.295, 3.74, 13.347], [5.445, 2.422, 18.235], [5.373, 7.704, 21.846], [4.255, 5.954, 22.151], [2.849, 7.694, 21.665], [8.131, 2.462, 23.609], [7.813, 7.615, 19.586], [0.904, 1.355, 14.8], [0.801, 5.512, 14.964], [1.592, 7.703, 23.25], [1.59, 4.203, 23.257], [8.1, 4.208, 21.652], [9.342, 2.479, 20.048], [0.143, 8.691, 18.137], [8.099, 0.712, 21.652], [6.84, 0.709, 23.234], [4.495, 4.295, 18.302], [2.802, 0.7, 19.432], [8.131, 9.459, 23.602], [2.932, 4.097, 19.572], [9.54, 7.15, 17.156], [5.805, 9.567, 17.423], [2.847, 4.196, 21.673], [0.441, 9.456, 23.678], [4.256, 9.454, 22.143], [6.798, 0.929, 17.659], [1.592, 0.704, 23.252], [10.489, 9.814, 16.663], [0.128, 7.709, 21.856], [8.096, 4.223, 19.536], [5.692, 9.458, 23.664], [8.132, 5.962, 23.604], [6.969, 7.46, 17.652], [8.102, 7.706, 21.649], [3.991, 9.511, 20.097], [4.108, 2.396, 19.932], [5.37, 0.708, 21.849], [7.982, 0.842, 19.383], [6.755, 0.148, 14.412], [5.449, 6.043, 17.91], [6.861, 9.501, 19.317], [1.597, 2.421, 19.89], [8.272, 2.794, 16.322], [0.858, 3.321, 14.406], [10.162, 3.568, 16.05], [8.022, 7.555, 16.058], [10.047, 0.182, 15.125], [7.119, 3.703, 17.725], [9.127, 6.084, 20.049], [1.253, 7.997, 14.128], [5.585, 5.621, 16.023], [10.339, 8.421, 12.657], [4.218, 4.465, 15.188], [8.395, 1.202, 15.122], [6.807, 2.395, 19.823], [0.363, 2.61, 18.312], [9.04, 4.451, 13.227], [2.529, 3.338, 15.49], [6.632, 5.826, 19.56], [7.224, 9.199, 15.931], [8.77, 8.547, 11.372], [7.3, 3.881, 14.997]]}, "structure_after_r2SCAN": {"cell_angstrom": [10.5, 10.5, 29.0], "elements": "O O O O O Si Si O Si Si Si O Si Si O O O Si O Si Si O O Si Si Si O O O O O Si O O O O O O O O Si O O O Si O O O O O O O O Si O O O Si Si O Si Si Si O Si O Si O O O O O Hf O O O Hf O Hf O O O O O O O Hf O O O Hf Hf O O O O Hf O O O O O O Hf Hf O Hf O Hf O O Hf O O Hf Hf O O Hf O Hf O Hf O Hf O Hf O O Hf O Hf O O Hf O O O O O O O Hf Hf Sn O O Sn Sn O Ga Ga O O O O Sn Sn O O Sn O O O O O O", "tags": "10101100000011110010110100110001001100111010000101011100101101001011011021122222121211221221222121211111111222211122211221121112221212122121121111111111111111111111111", "positions_angstrom": [[10.283, 6.646, 11.96], [6.463, 9.793, 5.319], [8.185, 6.51, 14.696], [7.145, 3.904, 5.7], [6.609, 5.31, 12.768], [9.014, 1.417, 8.717], [5.062, 9.721, 6.157], [4.737, 3.018, 6.243], [2.286, 0.317, 6.237], [1.471, 7.931, 7.506], [6.609, 5.971, 8.592], [3.157, 4.156, 7.973], [1.811, 6.738, 14.135], [10.016, 5.089, 11.958], [1.347, 8.364, 9.063], [9.184, 9.508, 13.786], [5.326, 6.929, 8.218], [5.747, 4.28, 6.435], [2.391, 6.192, 12.706], [3.699, 2.698, 7.433], [2.096, 9.197, 10.284], [4.446, 1.903, 11.26], [3.79, 0.089, 5.601], [6.13, 6.222, 11.557], [8.681, 3.822, 6.268], [6.807, 9.943, 8.586], [0.986, 9.658, 11.332], [4.589, 6.0, 11.243], [4.597, 8.189, 6.048], [6.177, 4.528, 7.986], [0.676, 4.201, 8.612], [3.565, 1.586, 9.97], [8.748, 3.639, 7.888], [8.982, 10.395, 5.38], [0.73, 4.042, 12.282], [6.888, 5.89, 10.152], [1.889, 9.407, 6.948], [8.011, 6.479, 7.872], [9.683, 2.302, 9.819], [7.553, 0.902, 8.893], [2.177, 4.168, 9.273], [4.516, 2.015, 8.652], [6.725, 10.198, 12.329], [9.978, 0.842, 7.596], [9.97, 1.032, 5.98], [5.452, 10.163, 7.696], [8.366, 7.775, 5.557], [2.347, 2.706, 9.957], [2.732, 6.909, 7.254], [3.053, 8.024, 10.886], [0.962, 0.732, 5.373], [2.963, 0.054, 9.848], [3.327, 1.521, 13.596], [3.056, 6.448, 11.273], [9.45, 2.54, 5.621], [2.49, 1.681, 7.11], [6.492, 7.706, 12.021], [7.912, 9.303, 5.898], [7.216, 9.006, 11.398], [6.499, 9.194, 9.92], [9.066, 6.73, 6.612], [7.702, 5.15, 13.944], [4.341, 6.862, 6.908], [4.889, 5.607, 6.003], [4.454, 2.382, 12.829], [9.337, 5.275, 5.93], [9.76, 3.858, 9.244], [5.901, 2.026, 13.422], [0.046, 7.358, 6.942], [2.327, 5.487, 10.162], [9.363, 4.767, 10.465], [7.828, 9.237, 7.532], [9.29, 9.807, 21.762], [1.759, 1.703, 17.233], [4.134, 0.909, 17.659], [-0.097, 1.057, 21.483], [6.622, 8.056, 22.854], [5.47, 2.807, 23.293], [4.031, 2.805, 21.773], [2.662, 9.798, 23.235], [1.152, 7.46, 17.891], [0.218, 6.307, 23.299], [3.023, 6.436, 15.161], [5.471, 6.31, 23.293], [9.46, 4.702, 17.924], [9.154, 1.643, 17.526], [6.622, 4.557, 22.859], [2.661, 6.301, 23.247], [4.595, 2.899, 15.924], [-0.096, 4.555, 21.486], [9.287, 2.807, 21.765], [2.774, 8.22, 19.12], [2.625, 1.055, 21.288], [5.15, 4.555, 21.477], [2.662, 2.797, 23.252], [1.451, 4.741, 17.689], [9.289, 6.307, 21.762], [1.456, 9.864, 18.935], [0.218, 2.804, 23.302], [9.134, 9.654, 19.42], [4.837, 10.627, 15.332], [4.147, 8.19, 17.628], [3.458, 6.341, 19.613], [3.145, 1.54, 15.555], [0.114, 5.962, 16.849], [4.184, 3.97, 13.072], [5.273, 2.741, 17.906], [5.152, 8.053, 21.467], [4.033, 6.303, 21.772], [2.628, 8.043, 21.287], [7.909, 2.81, 23.231], [7.681, 7.891, 19.131], [0.777, 1.514, 14.384], [0.611, 5.766, 14.839], [1.37, 8.052, 22.872], [1.369, 4.552, 22.878], [7.878, 4.557, 21.274], [9.114, 2.825, 19.68], [-0.077, 9.137, 17.892], [7.878, 1.061, 21.274], [6.619, 1.057, 22.856], [4.279, 4.608, 17.899], [2.622, 1.05, 19.081], [7.909, 9.807, 23.223], [2.725, 4.44, 19.201], [9.116, 7.588, 17.22], [5.591, 9.844, 17.097], [2.626, 4.544, 21.294], [0.219, 9.804, 23.3], [4.035, 9.803, 21.765], [6.675, 1.304, 17.205], [1.371, 1.053, 22.874], [10.496, 10.008, 16.266], [-0.094, 8.057, 21.478], [7.884, 4.527, 19.188], [5.47, 9.807, 23.286], [7.91, 6.311, 23.226], [6.596, 7.825, 17.285], [7.88, 8.055, 21.271], [3.809, 9.843, 19.712], [3.89, 2.751, 19.563], [5.148, 1.057, 21.471], [7.806, 1.118, 19.089], [6.608, 0.373, 14.128], [5.163, 6.384, 17.529], [6.679, 9.83, 18.904], [1.377, 2.783, 19.485], [8.049, 2.77, 16.134], [0.65, 3.494, 14.196], [10.0, 3.588, 15.869], [7.811, 7.847, 15.809], [9.938, 0.346, 14.762], [6.972, 3.944, 17.431], [8.936, 6.399, 19.7], [1.186, 8.194, 13.918], [5.492, 5.832, 15.682], [10.278, 8.57, 12.457], [4.068, 4.68, 14.918], [8.315, 1.338, 14.769], [6.572, 2.652, 19.504], [0.189, 2.93, 17.872], [9.03, 4.596, 13.156], [2.365, 3.549, 15.172], [6.447, 6.159, 19.124], [7.079, 9.492, 15.637], [8.777, 8.875, 11.115], [7.216, 3.946, 14.837]]}, "run_times": ["melt and quench of 2 cells with the learned potential PET-MAD, 64 runs (167 atoms): 2,105 to 6,058 s each on 4 vCPUs (AMD EPYC, Intel Xeon).", "r²SCAN relaxation, 128 runs (167 atoms): 113 to 1,350 s each on 16 vCPUs (AMD EPYC, Intel Xeon).", "HSE06 single point, 4 runs (167 atoms): 551 to 1,048 s each on 16 vCPUs (Intel Xeon)."]}